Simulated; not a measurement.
{"material": "amorphous Zr₈₈Si₁₂ oxide", "family": "amorphous high-κ oxides", "design": {"base": "Zr", "second": "Si", "second_percent": 12, "third": null, "third_percent": 0, "fourth": null, "fourth_percent": 0, "nitrogen": 0}, "nominal_atomic_percent": {"O": 66.67, "Si": 4.0, "Zr": 29.33}, "method": "One cell of this glass, which learned potentials quenched from the melt and DFT then relaxed. One cell's values scatter about the glass's. Springs kept the hot anions from pairing. So fast a quench leaves more disorder than a real glass has, and the composition may really crystallise or unmix. VASP then calculated the cells in r²SCAN+rVV10 at one k-point, without spin. A cell counts as relaxed if no force is over 0.15 eV/Å. A learned potential proposes how the ions follow a strain or a field, and directions in which it slides are pinned. That can leave one cell's modulus a fifth too high. The moduli are Voigt's averages, an upper bound. Neighbours are counted within 1.32 times the cation's usual distance to its three nearest anions, and their means are over the cations. The mean bond length averages each kind of bond's median. The formation energy is from the elements' crystals and molecules, whose runs had their own cutoff and k-meshes, with no correction. The electrons' responses are plain r²SCAN's. The spectrum is of independent electrons on a finer mesh, with the empty bands raised by HSE06's shift. Tauc's line is fitted where α is 30,000 to 200,000 per cm, and no gap is given where it ends well below the cells' lowest transitions. The index is at 633 nm, from ε∞ in a finite field, with that spectrum's dispersion.", "check_against_measurements": {"summary": "Against measurements on dense films and bulk glasses of oxides and oxynitrides, this method's mean error, and its root-mean-square error in a change, were: density 1% low and 5% (45 cases); Young's modulus 18% low and 21% (29 cases); index 1% high and 3% (34 cases); dielectric constant κ 3% low and 37% (76 cases); Tauc gap 13% low and 23% (31 cases, and 1 with no value). Over amorphous materials of all sorts, they were 1% high and 2% for 50 bond lengths, and 1% high and 13% for 53 coordination numbers. No formation energy or thermal conductivity was compared.", "properties": {"density": {"bar": "met", "least_change_taken_as_resolved": "12%"}, "Young's modulus": {"bar": "missed, with an error in a change of 21% (23% among films), against a bar of 11% and 64% for predicting no change", "least_change_taken_as_resolved": "26%"}, "refractive index": {"bar": "missed, with an error in a change of 4.1% among films, against a bar of 3.5% and 19% for predicting no change", "least_change_taken_as_resolved": "7%"}, "dielectric constant κ": {"bar": "missed, with an error in a change of 37% (45% among films), against a bar of 15% and 90% for predicting no change", "least_change_taken_as_resolved": "57%"}, "Tauc gap": {"bar": "missed, with an error in a change of 23%, against a bar of 9% and 39% for predicting no change", "least_change_taken_as_resolved": "26%"}, "mean bond length": {"bar": "missed, with an error in a change of 2.7% among films, against a bar of 2% and 22% for predicting no change", "least_change_taken_as_resolved": "4%"}, "mean coordination number": {"bar": "missed, with an error in a change of 13% (15% among films), against a bar of 10% and 69% for predicting no change", "least_change_taken_as_resolved": "17%"}}}, "known_limit": "In the comparison with measurements, five of nine films with much La or Zr had a calculated κ of 1.6 to 1.8 times the measured one, though two of LaLuO₃ had a third too little. So a rise in κ that comes from adding either may not be real.", "atoms_in_the_cell": {"O": 66, "Si": 4, "Zr": 29}, "density_g_per_cm3": 5.319, "youngs_modulus_gpa": 125.748, "mean_coordination": 6.242, "mean_bond_length_angstrom": 2.099, "formation_energy_ev_per_atom": -3.584, "static_dielectric_constant": 25.214, "refractive_index": 2.157, "tauc_gap_ev": 5.027, "bulk_modulus_gpa": 114.743, "shear_modulus_gpa": 47.728, "electronic_dielectric_constant": 4.496, "hse06_gap_between_levels_at_gamma_ev": 5.002, "failures": [], "structure_from_the_learned_potential": {"cubic_cell_side_angstrom": 10.607, "positions_angstrom": {"O": [[5.169, 0.053, 1.611], [8.224, 5.135, 0.301], [9.448, 0.523, 2.185], [8.995, 2.911, 1.818], [8.573, 6.845, 2.403], [2.708, 4.462, 5.572], [3.596, 6.192, 3.757], [7.299, 1.164, 0.68], [0.782, 0.5, 5.047], [0.87, 3.831, 9.262], [4.626, 9.71, 4.236], [5.0, 3.38, 6.239], [7.01, 8.565, 3.376], [4.974, 3.077, 3.295], [8.321, 6.428, 5.746], [8.018, 9.044, 0.827], [2.425, 0.377, 9.832], [5.76, 5.283, 4.953], [0.206, 5.262, 0.862], [3.788, 2.189, 1.089], [7.77, 9.074, 6.712], [10.2, 8.454, 4.266], [8.458, 10.259, 4.484], [2.825, 5.819, 7.607], [2.237, 8.755, 3.779], [3.302, 8.025, 6.21], [7.153, 8.12, 9.266], [6.028, 6.105, 2.219], [9.486, 0.75, 7.088], [7.164, 1.794, 3.375], [9.487, 2.204, 4.357], [1.167, 9.245, 6.473], [10.0, 8.238, 7.727], [7.877, 0.165, 9.175], [2.524, 8.915, 0.912], [7.931, 3.311, 6.339], [0.02, 5.422, 7.337], [10.279, 10.475, 10.121], [3.32, 10.597, 7.32], [5.979, 7.677, 5.568], [10.376, 4.833, 4.008], [8.618, 2.911, 9.283], [3.232, 6.56, 0.825], [3.013, 8.42, 8.842], [2.934, 2.603, 8.181], [1.259, 6.658, 9.402], [5.429, 8.335, 0.847], [7.901, 4.57, 3.882], [2.578, 0.314, 2.554], [9.623, 7.283, 10.3], [3.506, 1.381, 5.143], [5.285, 6.342, 7.718], [6.313, 0.889, 6.302], [0.315, 3.048, 6.226], [5.981, 3.721, 0.723], [1.214, 6.722, 5.326], [1.342, 2.792, 3.869], [0.775, 1.926, 0.641], [1.031, 6.709, 2.798], [0.11, 8.872, 1.597], [4.9, 10.397, 9.203], [2.715, 4.094, 2.275], [8.044, 5.524, 8.365], [3.554, 4.464, 10.094], [5.698, 5.932, 10.209], [6.052, 2.557, 8.548]], "Si": [[1.033, 7.736, 4.063], [0.382, 2.038, 4.941], [3.354, 10.02, 8.86], [8.753, 1.772, 3.0]], "Zr": [[3.105, 2.127, 3.202], [9.33, 4.692, 5.749], [2.776, 10.015, 5.373], [10.009, 5.387, 9.456], [7.8, 1.611, 7.639], [4.094, 6.234, 5.818], [9.794, 9.709, 6.068], [1.141, 7.227, 0.781], [4.38, 5.04, 1.515], [4.024, 9.124, 2.295], [2.422, 2.688, 10.214], [3.822, 6.402, 9.359], [1.244, 10.504, 0.988], [6.56, 9.652, 5.106], [8.928, 9.125, 2.733], [1.882, 5.021, 3.855], [9.094, 8.999, 9.345], [6.317, 9.996, 10.559], [4.553, 1.773, 7.15], [7.004, 6.543, 4.014], [7.162, 7.041, 0.681], [6.389, 3.37, 4.844], [1.433, 7.464, 7.356], [9.237, 1.545, 0.053], [6.81, 4.222, 9.518], [5.804, 2.017, 1.7], [9.341, 4.943, 2.199], [7.111, 7.151, 7.355], [1.708, 4.047, 7.37]]}}, "structure_relaxed_by_dft": {"cubic_cell_side_angstrom": 10.599, "positions_angstrom": {"O": [[5.162, 0.038, 1.571], [8.211, 5.019, 0.329], [9.464, 0.481, 2.168], [9.005, 2.861, 1.85], [8.56, 6.838, 2.388], [2.714, 4.49, 5.628], [3.611, 6.175, 3.784], [7.298, 1.181, 0.649], [0.798, 0.497, 5.051], [0.902, 3.887, 9.307], [4.631, 9.704, 4.213], [4.981, 3.349, 6.237], [6.979, 8.565, 3.33], [4.978, 3.146, 3.256], [8.329, 6.446, 5.712], [7.998, 9.078, 0.81], [2.402, 0.369, 9.84], [5.783, 5.284, 5.016], [0.168, 5.329, 0.869], [3.787, 2.208, 1.1], [7.777, 9.097, 6.657], [10.203, 8.44, 4.244], [8.466, 10.265, 4.412], [2.792, 5.85, 7.704], [2.242, 8.737, 3.776], [3.31, 8.035, 6.21], [7.066, 8.209, 9.193], [6.021, 6.089, 2.205], [9.514, 0.744, 7.062], [7.148, 1.756, 3.377], [9.491, 2.181, 4.365], [1.149, 9.215, 6.458], [9.945, 8.229, 7.703], [7.882, 0.171, 9.139], [2.575, 8.932, 0.935], [7.932, 3.315, 6.327], [0.012, 5.425, 7.356], [10.268, 10.463, 10.127], [3.261, 0.007, 7.316], [5.979, 7.692, 5.547], [10.367, 4.819, 4.021], [8.65, 2.901, 9.243], [3.284, 6.57, 0.852], [3.03, 8.414, 8.86], [2.95, 2.623, 8.205], [1.033, 6.817, 9.444], [5.435, 8.313, 0.769], [7.879, 4.562, 3.858], [2.55, 0.333, 2.582], [9.23, 7.209, 10.24], [3.536, 1.368, 5.132], [5.281, 6.378, 7.702], [6.327, 0.9, 6.268], [0.319, 3.043, 6.258], [5.952, 3.682, 0.702], [1.211, 6.708, 5.358], [1.365, 2.801, 3.92], [0.774, 1.922, 0.642], [1.053, 6.671, 2.839], [0.129, 8.793, 1.526], [4.879, 10.47, 9.153], [2.68, 4.098, 2.274], [7.998, 5.51, 8.339], [3.578, 4.496, 10.109], [5.763, 5.899, 10.172], [6.073, 2.517, 8.527]], "Si": [[1.044, 7.718, 4.086], [0.387, 2.036, 4.973], [3.333, 10.026, 8.856], [8.751, 1.701, 3.024]], "Zr": [[3.109, 2.122, 3.223], [9.326, 4.71, 5.758], [2.778, 9.999, 5.358], [9.947, 5.405, 9.47], [7.829, 1.606, 7.606], [4.085, 6.241, 5.837], [9.785, 9.698, 6.027], [1.283, 7.178, 0.841], [4.407, 4.967, 1.538], [4.093, 9.069, 2.274], [2.422, 2.712, 10.23], [3.938, 6.426, 9.36], [1.252, 10.482, 1.004], [6.554, 9.668, 5.06], [8.926, 9.071, 2.688], [1.885, 4.997, 3.892], [9.079, 9.007, 9.333], [6.318, 9.996, 10.492], [4.564, 1.738, 7.176], [6.972, 6.539, 3.985], [7.204, 7.028, 0.606], [6.374, 3.363, 4.852], [1.395, 7.461, 7.386], [9.261, 1.556, 0.059], [6.838, 4.168, 9.513], [5.805, 1.988, 1.702], [9.305, 4.906, 2.21], [7.124, 7.176, 7.319], [1.706, 4.056, 7.408]]}}, "run_times": ["melt and quench on the learned potential PET-MAD-S 1.6 (with VASP's single points, to correct its pressure), 6 runs (99 atoms): 5,197 to 5,425 s each on 4 vCPUs (AMD EPYC).", "r²SCAN+rVV10 relaxation in VASP, 6 runs (99 atoms): 520 to 819 s each on 16 vCPUs (AMD EPYC, Intel Xeon).", "r²SCAN response to a field in VASP, 4 runs (99 atoms): 1,145 to 1,994 s each on 16 vCPUs (AMD EPYC, Intel Xeon).", "r²SCAN+rVV10 force constants in VASP, 4 runs (99 atoms): 481 to 599 s each on 16 vCPUs (AMD EPYC, Intel Xeon).", "r²SCAN+rVV10 elastic constants in VASP, 6 runs (99 atoms): 907 to 1,068 s each on 16 vCPUs (AMD EPYC, Intel Xeon).", "HSE06 levels in VASP, 4 runs (99 atoms): 164 to 330 s each on 16 vCPUs (AMD EPYC, Intel Xeon).", "r²SCAN optical spectrum in VASP, 4 runs (99 atoms): 548 to 1,098 s each on 16 vCPUs (AMD EPYC, Intel Xeon)."]}